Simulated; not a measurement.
{"formula": "K2ZrSe3", "space_group": "Cmcm", "property": "effective masses", "method": {"name": "r²SCAN+rVV10 without spin–orbit coupling or phonons, as the bare bands' conductivity masses, averaged over each edge's carriers at 300 K", "program": "The DFT code and BoltzTraP2 26.3.1", "known_error": "In our tests against HSE06 with spin–orbit coupling, r²SCAN's mean masses were 8% off for the electrons of 12 semiconductors and 13% off for the holes of nine, which were mostly too light."}, "notes": ["A carrier's mass is the harmonic mean over directions.", "The distance to the next band is the least at one k-point, among the states within 0.1 eV of the edge.", "Coordinates of k are in the reciprocal axes of the conventional cell.", "The remaining notes are on the crystal's structure and ground state.", "The gap in r²SCAN+rVV10 is typically 20 to 30% too narrow, by our tests."], "values": {"electron_mass_mₑ": 0.68, "electron_masses_by_direction_mₑ": {"along c": 0.27, "along a": 2.0, "along b": 5.4}, "electron_density_of_states_mass_mₑ": 1.2, "effective_density_of_conduction_states_at_300_K_per_cm3": 3.3e+19, "conduction_bottom_at": "zone-boundary point k = (1, 0, 0)", "distance_to_the_next_conduction_band_eV": 0.97, "hole_mass_mₑ": 0.69, "hole_masses_by_direction_mₑ": {"along c": 0.34, "along b": 0.74, "along a": 12}, "hole_density_of_states_mass_mₑ": 1.3, "effective_density_of_valence_states_at_300_K_per_cm3": 3.6e+19, "valence_top_at": "zone-boundary point k = (1, 0, 0)", "distance_to_the_next_valence_band_eV": 0.22}, "structure": {"cell": {"a": 12.277, "b": 8.726, "c": 7.121}, "sites": [["K", "8g", 0.1615, 0.1699, 0.25], ["Zr", "4c", 0, 0.5891, 0.25], ["Se", "4c", 0, 0.8705, 0.25], ["Se", "8e", 0.3521, 0, 0]], "relaxed_in": "r²SCAN+rVV10", "starting_structure": "a calculated one from the Alexandria database"}, "ground_state": {"method": "r²SCAN+rVV10", "program": "dft", "energy_above_hull_meV_per_atom": 29, "magnetic_order": "none"}, "notes_on_the_results": {"notes": ["The remaining notes are on the crystal's structure and ground state.", "The crystal lies 29 meV per atom above another structure of this formula, one built by analogy with a form of Na₂ZrSe₃, in space group C2/m."]}, "run_times": {"this_property": ["r²SCAN+rVV10 single point with band energies, 6 runs (12 atoms, 36 k-points): from 10 s (bands at 32 k-points) to 34 s (bands at 320 k-points) on 16 vCPUs (Intel Xeon), summing to 2.0 min.", "BoltzTraP2, band interpolation and Boltzmann transport (12 atoms, 4 bands, 398 irreducible k-points): 11 s on 4 vCPUs (Intel Xeon).", "Together these used 32 vCPU-minutes."]}}